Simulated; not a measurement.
{"formula": "CrSbS3", "space_group": "Pnma", "property": "shifts of the vibrations at Γ with pressure", "method": {"name": "harmonic modes at Γ, from force constants by displacements in r²SCAN+rVV10, in cells with 2% less and more volume, with the shape and atoms relaxed, in the same magnetic order", "program": "The DFT code, with our own scripts for the modes and their slopes", "known_error": "We haven't tested a magnet's slopes against measurement, but in 14 insulators without moments, half of 62 measured slopes, all under 10 cm⁻¹ per GPa, were met within 0.4."}, "notes": ["A Grüneisen parameter is −d ln ν/d ln V, and a slope is that times the frequency over the bulk modulus, both at zero pressure and 0 K.", "Under 50 cm⁻¹ neither a Grüneisen parameter nor a slope counts as a value, since a small error in the forces can change them much.", "In our tests, two codes' Grüneisen parameters differed by up to 0.15 for lines above 170 cm⁻¹, and mostly by up to 0.4 for those from 90 to 150, and none under 90 was compared. For a line near 90 cm⁻¹ that pressure softens fast, they were −5.9 and −4.4.", "Polar modes are taken at their transverse frequencies.", "The values leave out spin–orbit coupling.", "The remaining notes are on the crystal's structure and ground state.", "Without a U, the gap in r²SCAN+rVV10 of a compound with moments on an open d shell can be several times too narrow.", "r²SCAN+rVV10 can choose the wrong magnetic order, or give one to a crystal that really has none."], "caution": "Some of these results are doubtful; see the notes after them.", "values": {"highest_mode_slope_cm-1_per_GPa": 3.8, "highest_mode_gruneisen_parameter": 0.49, "least_gruneisen_parameter_of_modes_from_50_cm-1": 0.0, "modes": [{"frequency_cm-1": 48, "symmetry": "Au", "allowed_in": "neither Raman nor infrared", "gruneisen_parameter": null, "slope_cm-1_per_GPa": null, "kinetic_energy_and_motion": "Sb 56%, S 28%, Cr 15%"}, {"frequency_cm-1": 51, "symmetry": "B1u", "allowed_in": "infrared", "gruneisen_parameter": 3.6, "slope_cm-1_per_GPa": 4.0, "kinetic_energy_and_motion": "Sb 38%, S 37%, Cr 25%"}, {"frequency_cm-1": 56, "symmetry": "B3u", "allowed_in": "infrared", "gruneisen_parameter": 4.5, "slope_cm-1_per_GPa": 5.3, "kinetic_energy_and_motion": "Sb 87%"}, {"frequency_cm-1": 58, "symmetry": "B1u", "allowed_in": "infrared", "gruneisen_parameter": 4.5, "slope_cm-1_per_GPa": 5.5, "kinetic_energy_and_motion": "Sb 54%, S 29%, Cr 18%"}, {"frequency_cm-1": 59, "symmetry": "B1g", "allowed_in": "Raman", "gruneisen_parameter": 0.9, "slope_cm-1_per_GPa": 1.1, "kinetic_energy_and_motion": "Sb 85%"}, {"frequency_cm-1": 65, "symmetry": "B3g", "allowed_in": "Raman", "gruneisen_parameter": 1.2, "slope_cm-1_per_GPa": 1.6, "kinetic_energy_and_motion": "Sb 87%"}, {"frequency_cm-1": 69, "symmetry": "Ag", "allowed_in": "Raman", "gruneisen_parameter": 2.4, "slope_cm-1_per_GPa": 3.5, "kinetic_energy_and_motion": "Sb 80%, S 19%"}, {"frequency_cm-1": 80, "symmetry": "Ag", "allowed_in": "Raman", "gruneisen_parameter": 1.3, "slope_cm-1_per_GPa": 2.3, "kinetic_energy_and_motion": "Sb 85%"}, {"frequency_cm-1": 83, "symmetry": "B2g", "allowed_in": "Raman", "gruneisen_parameter": 2.2, "slope_cm-1_per_GPa": 3.9, "kinetic_energy_and_motion": "Sb 81%, S 18%"}, {"frequency_cm-1": 96, "symmetry": "Au", "allowed_in": "neither Raman nor infrared", "gruneisen_parameter": 0.5, "slope_cm-1_per_GPa": 1.0, "kinetic_energy_and_motion": "S 36%, Sb 33%, Cr 31%"}, {"frequency_cm-1": 98, "symmetry": "B2u", "allowed_in": "infrared", "gruneisen_parameter": 0.3, "slope_cm-1_per_GPa": 0.7, "kinetic_energy_and_motion": "Sb 45%, S 29%, Cr 26%"}, {"frequency_cm-1": 98, "symmetry": "B2g", "allowed_in": "Raman", "gruneisen_parameter": 1.7, "slope_cm-1_per_GPa": 3.6, "kinetic_energy_and_motion": "Sb 57%, S 31%"}, {"frequency_cm-1": 110, "symmetry": "B3u", "allowed_in": "infrared", "gruneisen_parameter": 2.9, "slope_cm-1_per_GPa": 6.7, "kinetic_energy_and_motion": "S 48%, Cr 46%"}, {"frequency_cm-1": 122, "symmetry": "B2g", "allowed_in": "Raman", "gruneisen_parameter": 0.7, "slope_cm-1_per_GPa": 1.7, "kinetic_energy_and_motion": "S 36%, Cr 35%, Sb 29%"}, {"frequency_cm-1": 137, "symmetry": "Ag", "allowed_in": "Raman", "gruneisen_parameter": 0.8, "slope_cm-1_per_GPa": 2.3, "kinetic_energy_and_motion": "Cr 51%, S 44%"}, {"frequency_cm-1": 142, "symmetry": "B1g", "allowed_in": "Raman", "gruneisen_parameter": 0.2, "slope_cm-1_per_GPa": 0.6, "kinetic_energy_and_motion": "Cr 52%, S 43%"}, {"frequency_cm-1": 146, "symmetry": "B3g", "allowed_in": "Raman", "gruneisen_parameter": 0.4, "slope_cm-1_per_GPa": 1.2, "kinetic_energy_and_motion": "Cr 55%, S 42%"}, {"frequency_cm-1": 149, "symmetry": "B3u", "allowed_in": "infrared", "gruneisen_parameter": 0.1, "slope_cm-1_per_GPa": 0.4, "kinetic_energy_and_motion": "S 39%, Sb 36%, Cr 25%"}, {"frequency_cm-1": 155, "symmetry": "B1u", "allowed_in": "infrared", "gruneisen_parameter": 0.6, "slope_cm-1_per_GPa": 1.8, "kinetic_energy_and_motion": "Sb 38%, S 37%, Cr 25%"}, {"frequency_cm-1": 204, "symmetry": "Ag", "allowed_in": "Raman", "gruneisen_parameter": 0.58, "slope_cm-1_per_GPa": 2.5, "kinetic_energy_and_motion": "S 71%, Cr 20%"}, {"frequency_cm-1": 218, "symmetry": "Au", "allowed_in": "neither Raman nor infrared", "gruneisen_parameter": 1.21, "slope_cm-1_per_GPa": 5.6, "kinetic_energy_and_motion": "S 91%; stretches Cr–S"}, {"frequency_cm-1": 219, "symmetry": "B2g", "allowed_in": "Raman", "gruneisen_parameter": 0.61, "slope_cm-1_per_GPa": 2.8, "kinetic_energy_and_motion": "S 54%, Cr 40%"}, {"frequency_cm-1": 219, "symmetry": "B2u", "allowed_in": "infrared", "gruneisen_parameter": 1.22, "slope_cm-1_per_GPa": 5.7, "kinetic_energy_and_motion": "S 90%; stretches Cr–S"}, {"frequency_cm-1": 235, "symmetry": "B3u", "allowed_in": "infrared", "gruneisen_parameter": 0.43, "slope_cm-1_per_GPa": 2.1, "kinetic_energy_and_motion": "S 91%; stretches Sb–S"}, {"frequency_cm-1": 244, "symmetry": "B1g", "allowed_in": "Raman", "gruneisen_parameter": 0.92, "slope_cm-1_per_GPa": 4.8, "kinetic_energy_and_motion": "S 97%; stretches Cr–S"}, {"frequency_cm-1": 248, "symmetry": "B3g", "allowed_in": "Raman", "gruneisen_parameter": 1.15, "slope_cm-1_per_GPa": 6.1, "kinetic_energy_and_motion": "S 97%; stretches Cr–S"}, {"frequency_cm-1": 255, "symmetry": "Ag", "allowed_in": "Raman", "gruneisen_parameter": 0.88, "slope_cm-1_per_GPa": 4.8, "kinetic_energy_and_motion": "S 97%; stretches Cr–S"}, {"frequency_cm-1": 261, "symmetry": "B1u", "allowed_in": "infrared", "gruneisen_parameter": 0.88, "slope_cm-1_per_GPa": 4.9, "kinetic_energy_and_motion": "S 83%, Cr 15%; stretches Cr–S"}, {"frequency_cm-1": 262, "symmetry": "B3u", "allowed_in": "infrared", "gruneisen_parameter": 0.93, "slope_cm-1_per_GPa": 5.2, "kinetic_energy_and_motion": "S 88%; stretches Cr–S"}, {"frequency_cm-1": 266, "symmetry": "B1u", "allowed_in": "infrared", "gruneisen_parameter": 0.82, "slope_cm-1_per_GPa": 4.6, "kinetic_energy_and_motion": "S 94%"}, {"frequency_cm-1": 267, "symmetry": "B2u", "allowed_in": "infrared", "gruneisen_parameter": 0.27, "slope_cm-1_per_GPa": 1.5, "kinetic_energy_and_motion": "S 91%; stretches Sb–S"}, {"frequency_cm-1": 268, "symmetry": "B3g", "allowed_in": "Raman", "gruneisen_parameter": 0.28, "slope_cm-1_per_GPa": 1.6, "kinetic_energy_and_motion": "S 91%; stretches Sb–S"}, {"frequency_cm-1": 269, "symmetry": "B2g", "allowed_in": "Raman", "gruneisen_parameter": 0.91, "slope_cm-1_per_GPa": 5.2, "kinetic_energy_and_motion": "S 90%; stretches Cr–S"}, {"frequency_cm-1": 270, "symmetry": "Au", "allowed_in": "neither Raman nor infrared", "gruneisen_parameter": 0.42, "slope_cm-1_per_GPa": 2.4, "kinetic_energy_and_motion": "S 92%; stretches Sb–S"}, {"frequency_cm-1": 270, "symmetry": "B1g", "allowed_in": "Raman", "gruneisen_parameter": 0.43, "slope_cm-1_per_GPa": 2.5, "kinetic_energy_and_motion": "S 91%; stretches Sb–S"}, {"frequency_cm-1": 275, "symmetry": "B3u", "allowed_in": "infrared", "gruneisen_parameter": 0.78, "slope_cm-1_per_GPa": 4.6, "kinetic_energy_and_motion": "S 81%, Cr 17%; stretches Cr–S"}, {"frequency_cm-1": 276, "symmetry": "B1u", "allowed_in": "infrared", "gruneisen_parameter": 0.4, "slope_cm-1_per_GPa": 2.3, "kinetic_energy_and_motion": "S 94%"}, {"frequency_cm-1": 291, "symmetry": "B2g", "allowed_in": "Raman", "gruneisen_parameter": 0.06, "slope_cm-1_per_GPa": 0.4, "kinetic_energy_and_motion": "S 93%; stretches Sb–S"}, {"frequency_cm-1": 291, "symmetry": "Ag", "allowed_in": "Raman", "gruneisen_parameter": 0.0, "slope_cm-1_per_GPa": 0.0, "kinetic_energy_and_motion": "S 70%, Cr 27%; stretches Sb–S"}, {"frequency_cm-1": 292, "symmetry": "B1g", "allowed_in": "Raman", "gruneisen_parameter": 1.04, "slope_cm-1_per_GPa": 6.5, "kinetic_energy_and_motion": "S 56%, Cr 44%; stretches Cr–S"}, {"frequency_cm-1": 293, "symmetry": "B3g", "allowed_in": "Raman", "gruneisen_parameter": 1.02, "slope_cm-1_per_GPa": 6.4, "kinetic_energy_and_motion": "S 58%, Cr 41%; stretches Cr–S"}, {"frequency_cm-1": 298, "symmetry": "Au", "allowed_in": "neither Raman nor infrared", "gruneisen_parameter": 0.78, "slope_cm-1_per_GPa": 4.9, "kinetic_energy_and_motion": "S 54%, Cr 46%; stretches Cr–S"}, {"frequency_cm-1": 301, "symmetry": "B2u", "allowed_in": "infrared", "gruneisen_parameter": 0.86, "slope_cm-1_per_GPa": 5.5, "kinetic_energy_and_motion": "S 55%, Cr 45%; stretches Cr–S"}, {"frequency_cm-1": 303, "symmetry": "Ag", "allowed_in": "Raman", "gruneisen_parameter": 0.53, "slope_cm-1_per_GPa": 3.4, "kinetic_energy_and_motion": "S 54%, Cr 42%; stretches Cr–S"}, {"frequency_cm-1": 305, "symmetry": "B2g", "allowed_in": "Raman", "gruneisen_parameter": 0.81, "slope_cm-1_per_GPa": 5.3, "kinetic_energy_and_motion": "S 73%, Cr 27%; stretches Cr–S"}, {"frequency_cm-1": 308, "symmetry": "B2g", "allowed_in": "Raman", "gruneisen_parameter": 0.67, "slope_cm-1_per_GPa": 4.4, "kinetic_energy_and_motion": "S 72%, Cr 25%; stretches Cr–S and Sb–S"}, {"frequency_cm-1": 318, "symmetry": "Ag", "allowed_in": "Raman", "gruneisen_parameter": 0.95, "slope_cm-1_per_GPa": 6.5, "kinetic_energy_and_motion": "S 72%, Cr 28%; stretches Cr–S"}, {"frequency_cm-1": 322, "symmetry": "B3u", "allowed_in": "infrared", "gruneisen_parameter": 0.05, "slope_cm-1_per_GPa": 0.4, "kinetic_energy_and_motion": "S 81%; stretches Sb–S"}, {"frequency_cm-1": 323, "symmetry": "B1u", "allowed_in": "infrared", "gruneisen_parameter": 0.32, "slope_cm-1_per_GPa": 2.2, "kinetic_energy_and_motion": "S 73%, Cr 19%; stretches Sb–S and Cr–S"}, {"frequency_cm-1": 323, "symmetry": "Ag", "allowed_in": "Raman", "gruneisen_parameter": 0.77, "slope_cm-1_per_GPa": 5.3, "kinetic_energy_and_motion": "S 94%; stretches Sb–S and Cr–S"}, {"frequency_cm-1": 327, "symmetry": "B2g", "allowed_in": "Raman", "gruneisen_parameter": 0.29, "slope_cm-1_per_GPa": 2.0, "kinetic_energy_and_motion": "S 69%, Cr 19%; stretches Sb–S and Cr–S"}, {"frequency_cm-1": 332, "symmetry": "Ag", "allowed_in": "Raman", "gruneisen_parameter": 0.31, "slope_cm-1_per_GPa": 2.2, "kinetic_energy_and_motion": "S 68%, Cr 23%; stretches Sb–S and Cr–S"}, {"frequency_cm-1": 332, "symmetry": "B1u", "allowed_in": "infrared", "gruneisen_parameter": 0.42, "slope_cm-1_per_GPa": 3.0, "kinetic_energy_and_motion": "S 54%, Cr 45%; stretches Cr–S"}, {"frequency_cm-1": 339, "symmetry": "B3u", "allowed_in": "infrared", "gruneisen_parameter": 0.49, "slope_cm-1_per_GPa": 3.6, "kinetic_energy_and_motion": "S 67%, Cr 29%; stretches Cr–S"}, {"frequency_cm-1": 350, "symmetry": "B2g", "allowed_in": "Raman", "gruneisen_parameter": 0.71, "slope_cm-1_per_GPa": 5.3, "kinetic_energy_and_motion": "S 64%, Cr 32%; stretches Cr–S and Sb–S"}, {"frequency_cm-1": 355, "symmetry": "B1u", "allowed_in": "infrared", "gruneisen_parameter": 0.49, "slope_cm-1_per_GPa": 3.7, "kinetic_energy_and_motion": "S 63%, Cr 28%; stretches Cr–S"}, {"frequency_cm-1": 360, "symmetry": "B3u", "allowed_in": "infrared", "gruneisen_parameter": 0.49, "slope_cm-1_per_GPa": 3.8, "kinetic_energy_and_motion": "S 56%, Cr 41%; stretches Cr–S"}], "bulk_modulus_GPa": 47, "percent_change_of_axes_for_1_percent_of_volume": {"a": 0.46, "b": 0.14, "c": 0.4}}, "structure": {"cell": {"a": 8.773, "b": 3.632, "c": 12.758}, "sites": [["Cr", "4c", 0.157, 0.25, 0.0451], ["Sb", "4c", 0.0262, 0.25, 0.6623], ["S", "4c", 0.1719, 0.25, 0.4884], ["S", "4c", 0.2881, 0.25, 0.2122], ["S", "4c", 0.4997, 0.25, 0.606]], "relaxed_in": "r²SCAN+rVV10", "starting_structure": "a calculated one from the Materials Project"}, "ground_state": {"method": "r²SCAN+rVV10", "program": "dft", "energy_above_hull_meV_per_atom": 0, "magnetic_order": "ferromagnetic"}, "notes_on_the_results": {"notes": ["Those differ slightly, which adds to the error of any difference between the runs, and can by itself fail a check.", "A separate calculation of its harmonic spectrum, by frozen waves, found no imaginary mode at its own wavevectors."]}, "run_times": {"this_property": ["r²SCAN+rVV10 relaxation in a fixed cell, 8 runs (20 atoms, 84 k-points, spin-polarised): from 18 s (1 step) to 48 s (6 steps) on 16 vCPUs (AMD EPYC), summing to 4.5 min.", "r²SCAN+rVV10 finite-difference Γ-point phonons with their ground state, 2 runs (20 atoms, spin-polarised): 11 min (60 k-points) and 33 min (240 k-points) on 16 vCPUs (AMD EPYC).", "r²SCAN+rVV10 finite-difference Γ-point phonons with their ground state, 2 runs (20 atoms, 240 k-points, spin-polarised): 18 to 21 min each on 16 vCPUs (Intel Xeon).", "Together these used 24 vCPU-hours."]}}